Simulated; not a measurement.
{"fragment": "Al(N(CH3)2)3Br", "formula": "AlC6H18N3Br", "face": "Al₃Sc(111)", "about": "Part of a network of reactions for the thermal atomic layer deposition of Al3Sc on itself. The slab was cut from the crystal at rev-vdW-DF2's lattice (a = 4.094 Å), and is 7.3 Å thick, with its lowest 50% of atoms held and Al and Sc outermost. In rev-vdW-DF2 it had the lowest surface energy of 9 endings of 5 low-index faces that aren't polar, each in its smallest cell, at chemical potentials midway between those of the film's equilibria with its two neighbouring solids. In rev-vdW-DF2's tests of this slab with Cl, CO and an adatom, a finer k-mesh than the energies' moved an energy of adsorption by up to 0.03 eV (2.3%), a wider cell (where the site was the same) by 0.04 eV (2.8%), and more held layers by 0.11 eV (7.6%), where the percentages are of those energies' mean size.", "method": "Plane-wave PAW DFT. rev-vdW-DF2 made the structures and vibrations, from starts that learned potentials proposed, and r²SCAN+rVV10, optB88-vdW and RPBE are single points on those structures. optB88-vdW is close kin to rev-vdW-DF2, so their agreement shows little, and RPBE has no dispersion, so it binds large fragments too weakly. A star marks what is adsorbed. Each fragment is alone in its cell on a clean face, where a film that grows is crowded and rough. Energies are electronic, with no zero-point energy unless they say so. The slab is Al84Sc28, with its lowest 56 atoms held, in a cell of 2.03 nm² by 25 Å, with a dipole correction. Its k-mesh is 2×2 shifted for structures and 2×2 shifted for energies, which are extrapolated from a Gaussian smearing of 0.2 eV. Each energy had a search for lower electronic states. rev-vdW-DF2's also tested for a magnet, and the other methods have spin only where it found one. Free molecules and solids were relaxed in rev-vdW-DF2 too, in cells and meshes of their own, and each method has one cutoff for them and the slab. Atoms count as bonded within 1.22 times the sum of their covalent radii plus 0.1 Å, and hollows of different stacking aren't told apart. Wavenumbers are with the slab held still, so by the reduced mass the stretch of a bond to one of its atoms is too low, by up to about half where that atom is much the lighter.", "search": "The learned potential PET-MAD relaxed 112 starts, which were made by docking it at random sites. It then tried 96 changes to the lowest. Another learned potential relaxed 144 more starts. DFT relaxed 4 of the proposed structures.", "known_errors": ["Against 9 binding energies of H, O and small molecules on Ru, Rh and Ir, derived from measurements, the mean absolute error was 0.33 eV (29% of the mean size) in rev-vdW-DF2, 0.49 (43%) in r²SCAN+rVV10, 0.33 (29%) in optB88-vdW and 0.29 (25%) in RPBE. In rev-vdW-DF2, all of them were too strong. RPBE's error is mostly that of NH₃ and two alkanes, which it binds too weakly or not at all. In rev-vdW-DF2, 7 differences between them of over 0.2 eV (0.61 on average) were 25% off, and 100% had the right sign. So rev-vdW-DF2 missed our pass mark (0.2 eV and 25%, with differences under 50% off and 85% right in sign). Trends between faces are barely tested. No measured case had a halogen, a precursor or a large ligand, or was on Mo or a compound.", "In all 26 whole reactions that were checked against tabulated enthalpies (of metal halides, carbonyls and RuO₄), all four methods put the way from the gaseous precursor to the film too far uphill, by a mean 1.6 to 1.9 eV a molecule (47% to 57% of the mean size). Their spread doesn't show this error, and how it's shared among the steps is unknown.", "A random 75 early fragments were searched again, about three times as hard and from another seed. In rev-vdW-DF2 that found a state over 0.1 eV lower (3% of a mean formation energy) in 6 of them, by at most 0.8 eV. The larger ones among them had had about 50 to 65 starts on PET-MAD, where later ones have 112."], "first_starts_that_became_something_else_on_PET-MAD": {"Al(N(CH3)2)3* + Br*": 33, "Al(N(CH3)2)2Br* + N(CH3)2*": 11, "Al(N(CH3)2)Br* + 2 N(CH3)2*": 2, "Al(N(CH3)2)2* + N(CH3)2* + Br*": 1}, "formation_energy_eV": {"reaction": "Al(solid) + HBr(g) + 6 CH4(g) + 3 NH3(g) → Al(N(CH3)2)3Br* + 8 H2(g)", "rev-vdW-DF2": 1.2, "r²SCAN+rVV10": 1.78, "optB88-vdW": 0.63, "RPBE": 5.14, "range": "4.51 eV, 206% of their mean size (1.15 eV without RPBE)", "signs": "agree"}, "in_rev-vdW-DF2": {"bonded": "N to 1 Al (×3)", "bonds_to_the_slab_Å": {"N7–Al(s)": [2.11], "N16–Al(s)": [2.11], "N25–Al(s)": [2.11]}, "own_bonds_Å": {"Al1–Br2": 2.32, "Al1–N7": 1.93, "C3–N7": 1.49, "N7–C8": 1.49, "Al1–N16": 1.93, "C12–N16": 1.49, "N16–C17": 1.49, "Al1–N25": 1.93, "C21–N25": 1.49, "N25–C26": 1.49}, "bader_charge_e": -1.16, "bader_charges_e": {"Al1": 2.38, "Br2": -0.77, "C3": 0.25, "N7": -1.48, "C8": 0.27, "C12": 0.25, "N16": -1.48, "C17": 0.27, "C21": 0.25, "N25": -1.48, "C26": 0.27}, "work_function_eV": {"clean": 4.43, "with_it": 3.95}, "largest_move_of_a_slab_atom_Å": 0.71, "wavenumbers_cm-1": "45 46 71 93 95 104 164 167 176 185 187 206 224 226 231 239 243 244 267 269 290 360 364 365 400 411 411 449 449 472 558 578 579 870 870 874 989 991 991 1060 1060 1062 1076 1081 1081 1133 1134 1134 1187 1188 1188 1361 1362 1362 1404 1405 1407 1420 1421 1422 1427 1434 1434 1441 1441 1448 1477 1477 1479 2819 2822 2824 2916 2916 2918 2919 2920 2920 2953 2954 2954 2973 2973 2973 3058 3059 3059", "poses_and_their_eV_above_it_on_the_structures_mesh": [["N to 1 Al (×3)", 0.0], ["Al to 2 Al and 1 Sc; N to 1 Al (×2); N to 1 Sc", 0.01], ["Al to 2 Al and 1 Sc; N to 1 Sc; N to 1 Al (×2)", 0.02]], "structure_Å": "Al1 0.00 0.00 3.16; Br2 0.00 0.00 5.47; C3 -1.56 2.26 2.75; H4 -0.73 2.68 2.15; H5 -2.51 2.74 2.46; H6 -1.36 2.51 3.81; N7 -1.66 0.78 2.55; C8 -2.87 0.37 3.31; H9 -2.76 0.60 4.38; H10 -3.07 -0.70 3.20; H11 -3.75 0.91 2.92; C12 2.74 0.23 2.76; H13 3.63 0.80 2.46; H14 2.85 -0.08 3.82; H15 2.69 -0.70 2.15; N16 1.51 1.04 2.56; C17 1.75 2.31 3.32; H18 0.93 3.01 3.20; H19 1.89 2.09 4.39; H20 2.66 2.79 2.92; C21 -1.17 -2.48 2.75; H22 -1.95 -1.97 2.14; H23 -1.50 -2.43 3.81; H24 -1.13 -3.54 2.45; N25 0.15 -1.83 2.55; C26 1.12 -2.67 3.31; H27 1.08 -3.70 2.92; H28 0.86 -2.69 4.38; H29 2.15 -2.31 3.20; Al(s) -1.82 0.37 0.49; Al(s) 1.24 1.40 0.49; Al(s) 0.59 -1.77 0.49"}, "run_times": ["a search for a fragment's poses with the learned potential PET-MAD (141 atoms): 1,660 s on 16 vCPUs (AMD EPYC).", "relaxations with a learned potential, and not DFT (141 atoms): 46 s on one shared H100.", "rev-vdW-DF2 relaxation of a slab, 5 runs (112 to 141 atoms): 53 to 399 s each on 16 vCPUs (AMD EPYC, Intel Xeon).", "rev-vdW-DF2 single point on a slab, with a search for lower electronic states, 4 runs (112 to 141 atoms): 30 to 497 s each on 16 vCPUs (AMD EPYC, Intel Xeon).", "r²SCAN+rVV10 single point on a slab, with a search for lower electronic states, 2 runs (112 to 141 atoms): 103 to 126 s each on 16 vCPUs (AMD EPYC).", "optB88-vdW single point on a slab, with a search for lower electronic states, 2 runs (112 to 141 atoms): 43 to 45 s each on 16 vCPUs (AMD EPYC).", "RPBE single point on a slab, with a search for lower electronic states, 2 runs (112 to 141 atoms): 31 to 37 s each on 16 vCPUs (AMD EPYC).", "rev-vdW-DF2 force constants of an adsorbate by finite differences in the DFT code, 5 runs (141 atoms): 777 to 3,706 s each on 16 vCPUs (AMD EPYC, Intel Xeon)."]}